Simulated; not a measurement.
{"material": "Fm-3m TiN(100) on P6₃/mmc Co(0001)", "family": "joints between two conductors", "design": {"substrate": "Co", "film": "TiN", "fit": 1}, "method": "One abrupt interface between two stoichiometric slabs in vacuum, at 0 K, with the film strained to the substrate. Indices are on the axes of each space group's standard setting. Each crystal was relaxed beforehand in r²SCAN+rVV10 in VASP. The learned potential PET-MAD ranked its faces and endings, and with D3 chose the arrangement, and but for magnetic metals and some other magnets set the film's thinning and inner displacements and each slab's far face, which DFT holds as they are. r²SCAN+rVV10 in our DFT code (PAW, 480 eV, dipole correction) relaxed up to 6 Å on each side of the interface, and the same atoms of each slab alone, for up to three pairs of endings. The values are those of the pair with the highest work of separation less the cost of its two cuts, which is the potential's less what the bare slabs gain in DFT.", "check_against_measurements": {"summary": "The works were compared with published values for 30 pairs. The 6 pairs of solid elements, whose values rest on estimated surface energies, were 0.27 J/m² off (root mean square), but the 24 of a metal on a carbide, nitride or boride, mostly measured as liquid drops and then raised by 28% (the median by which the solid metals' calculated surface energies exceed their liquids' measured surface tensions), were 1.3 J/m² too high on average, and their differences hardly beat predicting none (1.15 against 1.26 J/m²). The work functions of 41 faces, nearly all of elements, were 0.31 eV off, and 0.11 eV too low on average. Works between other compounds, and the distance, are unchecked. About a fifth of the library was added after this comparison: most of its magnets, ordered alloys and semimetals, every crystal of over 24 atoms, and those with Pr, Nd or a noble gas.", "properties": {"work of separation": {"bar": "missed, with an error in a change of 1.18 J/m², against a bar of 0.45 and 1.44 for predicting no change", "least_change_taken_as_resolved": "1.45 J/m²"}, "contact potential": {"bar": "missed, with an error in a change of 0.41 eV, against a bar of 0.30 and 0.82 for predicting no change", "least_change_taken_as_resolved": "0.45 eV"}}}, "warnings": ["Nothing tests how far the two crystals would react in time, or whether this interface could be grown. Other faces, endings or oxygen contents can give very different values."], "substrate": {"formula": "Co", "space_group": "P6_3/mmc", "lattice_lengths_A": [2.466, 2.466, 4.003], "face": "(0001)", "cells_in_the_ending": 1, "outer_planes_before_relaxing": "Co, Co at 2.0 Å", "bare_work_function_eV": 5.07}, "film": {"formula": "TiN", "space_group": "Fm-3m", "lattice_lengths_A": [4.233, 4.233, 4.233], "face": "(100)", "cells_in_the_ending": 1, "outer_planes_before_relaxing": "TiN, TiN at 2.1 Å", "on_the_relaxed_bare_face": "each element's outermost atom lies at a depth of 0.0 Å for N and 0.2 Å for Ti", "note": "The lattice lengths are the unstrained crystal's, and the bare levels the strained film's.", "bare_work_function_eV": 2.83}, "fit": "3 cells of TiN(100) on 5 of Co(0001), with [001] along [1-100], in 26.3 Å² and 66 atoms; the film is strained by +0.9% and −2.9% in the plane and +0.6% along its normal", "values": {"work_of_separation_J_per_m2": 2.43, "shortest_distance_across_A": 2.04, "contact_potential_eV": -2.23}, "standard_errors": {}, "definitions": {"work_of_separation_J_per_m2": "The energy to part the interface into two relaxed slabs, with the film still strained.", "shortest_distance_across_A": "The shortest distance between an atom of the substrate and one of the film.", "contact_potential_eV": "The film's work function less the substrate's, on the bare faces that join."}, "search": ["the learned potential PET-MAD, with D3's dispersion, relaxed 32 placings, and has a work of separation of 2.63 J/m² for this one", "Co ends, before relaxing and in one cell of its face, in Co, Co at 2.0 Å", "TiN ends, before relaxing and in one cell of its face, in TiN, TiN at 2.1 Å", "the potential has no spin, and was given Ni in place of Co", "in the search, ferromagnetic Co kept its bulk's structure throughout"], "other_endings": [], "bonding": "shortest distance across 2.04 Å (N–Co, the film's atom first); contacts within 1.17 times their covalent radii and 0.7 Å of both atoms' shortest: N–Co 7.6 per nm² at 2.04–2.07 Å, Ti–Co 19.0 per nm² at 2.34–2.69 Å", "structure": {"cell_A": [[0.0, 4.272, 0.0], [-6.166, -2.136, 0.0], [0.0, 0.0, 36.0]], "symbols": "Co Co Co Co Co Co Co Co Co Co Co Co Co Co Co Co Co Co Co Co Co Co Co Co Co Co Co Co Co Co Ti N Ti N Ti N Ti N Ti N Ti N Ti N Ti N Ti N Ti N Ti N Ti N Ti N Ti N Ti N Ti N Ti N Ti N", "substrate_atoms": 30, "positions_from_the_learned_potential_A": [[-4.93, 1.42, 6.54], [-3.7, 0.71, 8.54], [-4.93, 1.42, 10.54], [-3.7, 0.71, 12.54], [-4.93, 1.42, 14.54], [-3.7, 0.71, 16.55], [-2.47, 1.42, 6.54], [-1.23, 0.71, 8.54], [-2.47, 1.42, 10.54], [-1.23, 0.71, 12.54], [-2.47, 1.42, 14.54], [-1.23, 0.71, 16.55], [-3.7, -0.71, 6.54], [-2.47, 2.85, 8.54], [-3.7, -0.71, 10.54], [-2.47, 2.85, 12.54], [-3.7, -0.71, 14.54], [-2.47, 2.85, 16.55], [-0.0, 1.42, 6.54], [-4.93, -1.42, 8.54], [-0.0, 1.42, 10.54], [-4.93, -1.42, 12.54], [-0.0, 1.42, 14.54], [-4.93, -1.42, 16.55], [-1.23, 3.56, 6.54], [-0.0, 2.85, 8.54], [-1.23, 3.56, 10.54], [-0.0, 2.85, 12.54], [-1.23, 3.56, 14.54], [-0.0, 2.85, 16.55], [-0.94, 0.12, 29.27], [-0.94, 2.26, 29.46], [-0.94, 2.25, 27.25], [-0.94, 0.12, 27.27], [-0.94, 0.12, 25.17], [-0.94, 2.26, 25.14], [-0.94, 2.25, 23.02], [-0.94, 0.12, 23.04], [-0.94, 0.12, 20.93], [-0.94, 2.25, 20.89], [-0.95, 2.24, 18.75], [-0.95, 0.13, 18.79], [-5.05, 0.12, 29.27], [-5.05, 2.26, 29.46], [-5.05, 2.25, 27.25], [-5.05, 0.12, 27.27], [-5.05, 0.12, 25.17], [-5.05, 2.26, 25.14], [-5.05, 2.25, 23.02], [-5.05, 0.12, 23.04], [-5.05, 0.11, 20.92], [-5.05, 2.25, 20.89], [-5.05, 2.19, 18.73], [-5.05, 0.11, 18.85], [-2.99, 2.25, 29.27], [-2.99, 0.12, 29.46], [-2.99, 0.12, 27.25], [-2.99, 2.25, 27.27], [-2.99, 2.26, 25.17], [-2.99, 0.12, 25.14], [-3.0, 0.12, 23.02], [-2.99, 2.25, 23.04], [-2.99, 2.25, 20.93], [-2.99, 0.12, 20.89], [-2.98, 0.09, 18.74], [-2.98, 2.26, 18.81]], "relaxed_positions_A": [[-4.93, 1.42, 6.54], [-3.7, 0.71, 8.54], [-4.93, 1.42, 10.54], [-3.68, 0.7, 12.51], [-4.95, 1.21, 14.45], [-3.76, 0.48, 16.41], [-2.47, 1.42, 6.54], [-1.23, 0.71, 8.54], [-2.47, 1.42, 10.54], [-1.25, 0.66, 12.51], [-2.45, 1.31, 14.67], [-1.17, 0.47, 16.83], [-3.7, -0.71, 6.54], [-2.47, 2.85, 8.54], [-3.7, -0.71, 10.54], [-2.45, 2.8, 12.51], [-3.65, -0.89, 14.5], [-2.6, 2.61, 16.82], [0.0, 1.42, 6.54], [-4.93, -1.42, 8.54], [0.0, 1.42, 10.54], [-4.93, -1.43, 12.49], [-0.08, 1.25, 14.51], [-4.95, -1.66, 16.26], [-1.23, 3.56, 6.54], [0.0, 2.85, 8.54], [-1.23, 3.56, 10.54], [-0.02, 2.83, 12.51], [-1.27, 3.44, 14.69], [0.03, 2.61, 16.46], [-0.92, 0.27, 29.31], [-0.92, 2.4, 29.5], [-0.93, 2.4, 27.29], [-0.93, 0.27, 27.31], [-0.92, 0.27, 25.21], [-0.92, 2.4, 25.18], [-0.92, 2.41, 23.05], [-0.92, 0.27, 23.08], [-0.9, 0.29, 20.95], [-0.93, 2.42, 20.92], [-0.91, 2.43, 18.84], [-0.92, 0.31, 18.85], [-5.04, 0.27, 29.31], [-5.03, 2.4, 29.5], [-5.04, 2.4, 27.29], [-5.04, 0.27, 27.31], [-5.04, 0.27, 25.21], [-5.03, 2.4, 25.18], [-5.03, 2.41, 23.08], [-5.03, 0.27, 23.08], [-5.03, 0.29, 20.96], [-5.03, 2.42, 20.91], [-5.03, 2.42, 18.59], [-5.03, 0.31, 18.82], [-2.98, 2.4, 29.31], [-2.98, 0.27, 29.5], [-2.98, 0.27, 27.29], [-2.98, 2.4, 27.31], [-2.98, 2.4, 25.21], [-2.98, 0.27, 25.18], [-2.99, 0.27, 23.05], [-2.98, 2.41, 23.08], [-3.0, 2.42, 20.95], [-2.97, 0.28, 20.91], [-2.98, 0.3, 18.82], [-2.97, 2.45, 18.84]], "largest_force_eV_per_A": 0.042}, "run_times": ["structure search with the learned potential PET-MAD and D3 (66 atoms): 88 s on 16 vCPUs (AMD EPYC).", "r²SCAN+rVV10 relaxation of a slab in our DFT code, 3 runs (30 to 66 atoms): 23 to 856 s each on 16 vCPUs (AMD EPYC).", "r²SCAN+rVV10 single point of a slab in our DFT code, 3 runs (30 to 66 atoms): 23 to 324 s each on 16 vCPUs (AMD EPYC)."]}